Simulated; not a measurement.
{"formula": "C2H8Cl6CuNZr", "space_group": "P2_1/c", "property": "band gap under pressure", "method": {"name": "r²SCAN+rVV10, from cells of slightly less and more volume with the shape and atoms relaxed, at 0 K", "program": "dft", "known_error": "In our tests of r²SCAN on nine mostly stiff crystals without moments, the gap's dE/d ln V was on average 1.0 eV from the measured one and its dE/dP 7 meV per GPa, though a soft crystal's error per GPa can be many times that."}, "notes": ["Its molecules, chains or layers are only weakly bound to one another, so the modulus, and any slope per GPa, is rough.", "The remaining notes are on the crystal's structure and ground state.", "r²SCAN binds monovalent Cu in halides too weakly against divalent Cu and the metal, by 0.3 to 0.5 eV for each Cu atom in our tests against measurement. So it makes the real CuCl, CuBr and CuI unstable, and halides with less Cu too stable.", "r²SCAN+rVV10 puts Cu's and Ag's filled d levels too high, so such a compound's gap is typically 0.6 to 1.1 eV too narrow, and can close."], "caution": "Some of these results are doubtful; see the notes after them.", "structure": {"cell": {"a": 10.099, "b": 9.415, "c": 12.44, "beta": 109.29}, "sites": [["N", "4e", 0.1695, 0.1893, 0.3027], ["H", "4e", 0.0954, 0.2317, 0.7793], ["H", "4e", 0.115, 0.0957, 0.2973], ["H", "4e", 0.1742, 0.1675, 0.136], ["H", "4e", 0.1959, 0.2021, 0.477], ["H", "4e", 0.3006, 0.2114, 0.7246], ["H", "4e", 0.3382, 0.1236, 0.4437], ["H", "4e", 0.3251, 0.1012, 0.2448], ["H", "4e", 0.313, 0.1887, 0.9313], ["Cu", "4e", 0.2411, 0.6975, 0.232], ["Zr", "4e", 0.2532, 0.7427, 0.5009], ["C", "4e", 0.2484, 0.1866, 0.2207], ["C", "4e", 0.2612, 0.2087, 0.423], ["Cl", "4e", 0.0547, 0.5992, 0.8969], ["Cl", "4e", 0.094, 0.6516, 0.6056], ["Cl", "4e", 0.1495, 0.5615, 0.3441], ["Cl", "4e", 0.3576, 0.5674, 0.1416], ["Cl", "4e", 0.3915, 0.6649, 0.8826], ["Cl", "4e", 0.4294, 0.5737, 0.5988]], "relaxed_in": "r²SCAN+rVV10", "starting_structure": "a measured one from the Crystallography Open Database"}, "values": {"gap_slope_with_pressure_meV_per_GPa": 19.3, "gap_slope_with_log_volume_eV": -0.31, "least_direct_gap_slope_with_log_volume_eV": -0.22, "hydrostatic_bulk_modulus_GPa": 16.1}, "ground_state": {"method": "r²SCAN+rVV10", "program": "dft", "energy_above_hull_meV_per_atom": 39, "band_gap_eV": 2.41, "magnetic_order": "none"}, "notes_on_the_results": {"notes": ["With 2% less and more volume (steps of 0.02 in ln V), and the shape and atoms relaxed, the pressure changes by +0.35 and −0.29 GPa, which is a bulk modulus of 16.1 GPa. Each 1% of volume changes a by 0.49%, b by 0.37% and c by 0.16%, and the angles too.", "The r²SCAN+rVV10 gap changes by +4 meV when squeezed and by −9 meV when stretched, so dE/d ln V is −0.31 eV and dE/dP is 19.3 meV per GPa. The two sides differ, so that slope is rough.", "The least direct gap changes by +3 meV when squeezed and by −5 meV when stretched, so its dE/d ln V is −0.22 eV and its dE/dP is 13.6 meV per GPa.", "A slope of under 1 eV in the volume is within the method's error, so even its sign is unsure."]}, "run_times": {"this_property": ["r²SCAN+rVV10 relaxation in a fixed cell, 9 runs (76 atoms, 36 k-points): from 16 s (1 step) to 2.7 min (8 steps) on 16 vCPUs, summing to 12 min.", "r²SCAN+rVV10 single point with band energies, 3 runs (76 atoms, 12 k-points): from 50 s (bands at 66 k-points) to 78 s (bands at 67 k-points) on 16 vCPUs (Intel Xeon), summing to 3.1 min.", "Together these used 4.0 vCPU-hours."]}}